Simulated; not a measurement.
{"formula": "LaCoIn2", "space_group": "Cmcm", "property": "relaxed structure and formation energy", "method": {"name": "r²SCAN", "program": "dft", "known_error": "On alloys and other crystals with few anions or none in our tests, it missed measured formation enthalpies by 0.05 eV per atom and volumes by 1.5% on average. Its competing phases and elements may have used any of our builds. Put on one zero, their energies agreed within 0.13 meV per atom in nine of ten, but about one magnetic run in fifty ended in another state."}, "notes": ["A learned potential took the relaxation's first steps, and DFT finished it. No distortion of lower symmetry was looked for, except any that an order of spins or orbitals brings, so the crystal may be unstable against one.", "The hull is built from a list of measured and predicted phases of these elements, in the same method. Most of those were relaxed by a learned potential and then loosely by DFT, which in a few left the potential's cell as it was.", "In our tests the cohesive energies of 22 transition metals missed by 0.4 eV per atom on average, and a compound carries its elements' errors in proportion.", "The states at the Fermi level are averaged over about 0.1 eV.", "The formation energy is relative to double hcp La, ferromagnetic fcc Co (lower in r²SCAN than its usual form) and tetragonal In.", "Our list of phases has no other structure of this formula, so none was compared.", "r²SCAN puts the magnetic metals Cr, Fe and Co too low in energy beside many of their compounds, so one that has been made can seem unstable, most of all where that element is among its competing phases. In our tests, the formation energies of CoSb, Co₂P, Zr₂Co, HfCo₂, FeGe, FeSi and Cr₃Si lay about 0.1 to 0.2 eV per atom above measured ones, but those of Pt's alloys with Cr or Fe (CrPt₃, FePt, FePt₃ and Fe₃Pt) lay about as far below."], "structure": {"cell": {"a": 4.609, "b": 9.878, "c": 7.729}, "sites": [["La", "4c", 0, 0.0444, 0.25], ["Co", "4c", 0, 0.8162, 0.25], ["In", "8f", 0, 0.3434, 0.0473]], "relaxed_in": "r²SCAN", "before_relaxation": {"source": "a calculated one from the Alexandria database", "space_group": "Cmcm", "cell": {"a": 4.552, "b": 10.021, "c": 7.822}, "sites": [["La", "4c", 0, 0.051, 0.25], ["Co", "4c", 0, 0.8069, 0.25], ["In", "8f", 0, 0.3462, 0.0487]]}}, "values": {"formation_energy_eV_per_atom": -0.351, "energy_above_hull_meV_per_atom": 152, "cohesive_energy_eV_per_atom": 3.71, "band_gap_eV": 0.0, "states_at_fermi_level_per_eV_per_atom": 0.36, "unenhanced_sommerfeld_coefficient_mJ_per_K2_per_mol_of_atoms": 0.85, "density_g_per_cm3": 8.07, "volume_Å3_per_atom": 21.99, "magnetic_order": "none", "dimensions_of_bonding": 3, "is_polar": false, "nearest_neighbours_Å": {"La–Co": 2.25, "Co–In": 2.79}, "neighbours": {"La": "1 Co at 2.25 Å, 10 In (2 at 3.34, 4 at 3.42 and 4 at 3.44 Å) and 2 La at 3.96 Å [2 more Co at 3.54 Å]", "Co": "1 La at 2.25 Å and 6 In (2 at 2.79 and 4 at 2.80 Å)", "In": "3 Co (1 at 2.79 and 2 at 2.80 Å), 4 In (2 at 3.04, 1 at 3.13 and 1 at 3.18 Å) and 5 La (1 at 3.34, 2 at 3.42 and 2 at 3.44 Å)"}, "lowest_mixture_of_other_formulas": [{"formula": "LaIn2", "space_group": "Imma", "share_of_atoms": 0.75, "formation_energy_eV_per_atom": -0.67, "structure_is_from": "the Materials Project"}, {"formula": "Co", "share_of_atoms": 0.25}], "energy_above_that_mixture_meV_per_atom": 152}, "notes_on_the_results": {"notes": ["The relaxed crystal is itself among the listed phases, one built by analogy with a form of LaRhIn₂.", "No lower state came from starting with parallel or opposed spins."]}, "run_times": {"relaxation_and_ground_state": ["The learned potential PET-OMat, first guess at the structure, which DFT may not use (8 atoms): 8 s on 4 vCPUs (AMD EPYC).", "r²SCAN single point, 8 runs (8 atoms): from 10 s (256 k-points, light settings) to 29 s (540 k-points) on 4 vCPUs (AMD EPYC), summing to 2.6 min.", "r²SCAN single point, 4 runs (16 atoms, spin-polarised, light settings): from 11 s (120 k-points) to 17 s (128 k-points) on 16 vCPUs (AMD EPYC), summing to 56 s.", "r²SCAN relaxation, 2 runs (8 atoms): 13 s (240 k-points, 7 steps) and 17 s (540 k-points, 5 steps) on 16 vCPUs (AMD EPYC).", "r²SCAN single point with band energies (8 atoms, 240 k-points, bands at 244 k-points): 14 s on 16 vCPUs (AMD EPYC).", "Together these used 37 vCPU-minutes."]}}